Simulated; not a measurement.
{"formula": "Ta2PtS6", "space_group": "C2/m", "property": "orbital make-up of the electronic states", "method": {"name": "r²SCAN+rVV10, with Löwdin's projections of the states", "program": "our DFT code", "known_error": "In our tests on 61 crystals, our DFT code and VASP agreed within 0.05 eV on a centre and 1 point on a share nine times in ten, but another choice of orbitals often changes a share by 10 to 60% of itself, and typically moves a centre by 0.1 eV, or by 0.3 for an early metal's d and 0.7 for a metal's p."}, "notes": ["Our DFT code projects the states on free atoms' orbitals, made orthogonal by Löwdin's method, and our own script averages over energy, so counts and shares are approximate.", "A shell's centre is the mean energy of the middle 80% of its filled states, over all its element's atoms, and its marks are the means around their 10% and 90% points. Its count includes its share of the bonds, so a formally empty shell has one too.", "Energies are from the Fermi level, and states are counted down to −12 eV, or −17 for Ta 5d and S 3p. A shell may have gaps between its marks, so its centre is a mean and needn't be a level. Weight in a distant band can pull a mark far out, and the centre too.", "Densities of states are of both spins, and are converged to about 5%, except beside narrow peaks and in dips. Those at the Fermi level are averaged over about 0.1 eV, so beside a steep edge they take in its tail.", "The rest of the states lies in shells that aren't named, such as most elements' outer s, or in no orbital, as between the atoms. Most metals' empty p shells aren't projected on, so their neighbours' counts and shares take in part of that weight.", "These states are calculated without spin–orbit coupling, which would split Pt 5d and Ta 5d."], "values": {"filled_shells": {"Pt 5d": {"electrons_per_atom": 8.5, "centre_eV": -3.57, "lower_mark_eV": -6.0, "upper_mark_eV": -1.4}, "Ta 5d": {"electrons_per_atom": 3.6, "centre_eV": null, "lower_mark_eV": null, "upper_mark_eV": -1.5}, "S 3p": {"electrons_per_atom": 4.4, "centre_eV": -3.57, "lower_mark_eV": -6.2, "upper_mark_eV": -1.3}}, "states_at_the_fermi_level_per_eV_per_atom": 0.11, "mean_states_per_eV_per_atom_in_ranges_from_the_fermi_level": {"−1.5 to 0 eV": 0.38, "−0.3 to 0 eV": 0.075, "0 to 0.3 eV": 0.098, "0 to 1.5 eV": 0.21}, "shares_at_the_fermi_level_percent": {"Ta 5d": 45, "S 3p": 34, "Pt 5d": 10, "the rest": 11}, "states_at_the_fermi_level_per_eV_per_atom_of_its_element": {"Pt 5d": 0.1, "Ta 5d": 0.23, "S 3p": 0.058}}, "structure": {"cell": {"a": 11.933, "b": 3.276, "c": 9.978, "beta": 115.95}, "sites": [["Pt", "2a", 0, 0, 0], ["Ta", "4i", 0.3164, 0, 0.7067], ["S", "4i", 0.0119, 0, 0.2405], ["S", "4i", 0.2169, 0, 0.1275], ["S", "4i", 0.339, 0, 0.4586]], "relaxed_in": "r²SCAN+rVV10", "starting_structure": "a calculated one from the Open Quantum Materials Database"}, "ground_state": {"method": "r²SCAN+rVV10", "program": "our DFT code", "energy_above_hull_meV_per_atom": 0, "magnetic_order": "none"}, "notes_on_the_results": {"notes": ["Part of Ta 5d lies far down, among the s bands, which pull its lower mark down to −11.2 eV, and can pull its centre too, which comes out at −4.29 eV, so neither is given as a value.", "Within 1.5 eV of the Fermi level the density of states, per eV and atom and averaged over about 0.1 eV, is highest (1.12) at the lower end of that range. Within 1.5 eV of the Fermi level it is lowest (0.069) at −0.15 eV."]}, "run_times": {"this_property": ["Our DFT code, r²SCAN+rVV10 single point with density of states (9 atoms, 12×12×12 k-mesh, 21×21×21 k-mesh for the density of states): 1.8 min on 16 vCPUs (AMD EPYC)."]}}